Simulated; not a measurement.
{"formula": "LiAl2Br8", "space_group": "C2/m", "property": "Bader charges", "method": {"name": "r²SCAN+rVV10, with Bader's analysis of the density", "program": "our DFT code", "known_error": "In our tests on over 100 crystals, our DFT code's and VASP's mean charges of an element differed by 0.01 e in the median, and by about 0.3 e at most, in perchlorates, where our DFT code's match a calculation with all the electrons."}, "notes": ["Sites are numbered by element in the order of the structure's list, and are given only where an element's atoms differ by 0.05 e or more.", "A Bader charge is not an oxidation state: in a salt it's usually smaller, and in an alloy it also counts how the atoms share the space.", "Our own script averages the atoms' charges, and gives any maximum of the density on a bond between two like atoms of a non-metal or metalloid to those atoms.", "Electrons between the atoms, as in an electride, count as an atom's unless the density has a maximum there.", "The remaining notes are on the crystal's structure and ground state.", "Without a U, r²SCAN+rVV10 can turn an insulating oxide or halide with moments into a metal.", "r²SCAN+rVV10 can give a metal moments that are too large, or that the real one lacks, and can choose the wrong order."], "caution": "The crystal's structure or ground state is in some doubt; see the notes after the results.", "values": {"mean_charges_e": {"Li": 0.91, "Al": 2.36, "Br": -0.7}, "charges_of_unlike_sites_e": {"Br1": -0.66, "Br2": -0.59, "Br3": -0.78}, "mean_basin_volumes_Å3": {"Li": 3.9, "Al": 5.3, "Br": 38.9}}, "structure": {"cell": {"a": 14.237, "b": 7.166, "c": 6.412, "beta": 90.96}, "sites": [["Li", "2a", 0, 0, 0], ["Al", "4i", 0.1612, 0, 0.6297], ["Br", "4i", 0.1672, 0, 0.2667], ["Br", "4i", 0.3158, 0, 0.749], ["Br", "8j", 0.0814, 0.2531, 0.7566]], "relaxed_in": "r²SCAN+rVV10", "starting_structure": "a calculated one from the Alexandria database"}, "ground_state": {"method": "r²SCAN+rVV10", "program": "our DFT code", "energy_above_hull_meV_per_atom": 71, "magnetic_order": "ferromagnetic", "kind_of_order_is_decided_in_this_method": false}, "notes_on_the_results": {"notes": ["The remaining notes are on the crystal's structure and ground state.", "The crystal's relaxation moved far from the starting structure.", "The magnetic order is undecided, since the lowest states are too close to rank with confidence.", "The ground state's Fermi level lies about 0.4 eV below a gap of about 4.4 eV, with 1 hole between them for every 11 atoms."]}, "run_times": {"this_property": ["Our DFT code, r²SCAN+rVV10 single point with Bader charges (11 atoms, 320 k-points, spin-polarised): 50 s on 16 vCPUs (Intel Xeon)."]}}